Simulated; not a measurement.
{"material": "amorphous Si₀.₇Al₀.₃O₁.₃₅N₀.₃₄ on GaN", "family": "amorphous insulators on GaN and silicon carbide", "design": {"channel": "GaN", "host": "Si", "guest": "Al", "share": 0.3, "nitrogen": 0.2}, "what": "one periodic stack of amorphous Si₀.₇Al₀.₃O₁.₃₅N₀.₃₄ and GaN(0001), with two interfaces", "formula": "Al14Ga120H18N138O69Si33", "method": "Quenched from the melt with the learned potential PET-MAD, and partly relaxed in r²SCAN with the channel's inner planes held. The barriers use this stack's line-up, HSE06 edges for the channel, and dielectric-dependent PBE0 edges for the vibrating glass. The channel is two mirrored halves, whose backs are capped with hydrogen and face each other across a gap.", "check_against_measurements": {"summary": "Barriers for holes were compared with 18 photoemission values from three groups, mostly of simple oxides on GaN. A change of insulator within one group's values was 0.63 eV off, against 1.03 eV for predicting no change, but among the metal oxides alone it was hardly better than predicting no change. Barriers for electrons failed the same check (1.6 eV off, no better than no change), and oxynitrides, the interface's own dipole and the other properties are unchecked.", "properties": {"barrier for holes": {"bar": "missed, with an error in a change of 0.63 eV, where 0.5 was allowed and predicting no change gives 1.03", "least_change_taken_as_resolved": "0.65 eV"}}, "failed": {"barrier for electrons": "an error in a change of 1.63 eV, against a bar of 0.50 and 1.60 for predicting no change"}}, "known_limit": "Against 12 measured cases on GaN and SiC, ten of this method's conduction edges were within about 0.8 eV, as often high as low. MgO's was about 3 eV too low, and that of an oxide of Al and Ti 1.5 eV too high. So a change in the barrier for electrons between insulators was no better than predicting none.", "caveats": ["By our own rule, a cell is partly crystallised if its cations' strongest Bragg peak is over half a perfect crystal's. Glassy ones have 0.15 to 0.4 of it, and some lie between.", "The hybrid's gaps of these glasses can miss those of real films by about 2 eV either way. Silica's is 9.9 eV against a measured 8.9 (Afanas'ev and Stesmans, 2000), and MgO's barriers on GaN are 2.3 eV for holes and 0.1 for electrons, against a measured 1.2 and 2.8 (Supardan and colleagues, 2019)."], "against_photoemission": "This very pair wasn't compared. In the check's SiO₂ on GaN, the barrier for holes is within 0.1 eV of the median of 2 series of measurements (whose values span 1.2 eV). Nitrogen moves the valence edge, and this design may miss by another amount.", "quench_ps": 13.8, "partly_crystallised": false, "strongest_bragg_peak_of_the_cations": 0.248, "barriers_ev": {"electrons": 3.452, "holes": 0.653}, "r2scan_gap_at_one_k_point_ev": 0.905, "largest_force_left_ev_angstrom": 0.135, "structure_from_learned_potential": {"lattice_angstrom": [[9.567, 5.524, 0.0], [-9.567, 5.524, 0.0], [0.0, 0.0, 47.209]], "sites_fractional": [["Ga", 0.0047, 0.5067, 0.5956], ["Ga", 0.1698, 0.8397, 0.5951], ["Ga", 0.9996, 0.9988, 0.5883], ["Ga", 0.1646, 0.3387, 0.5949], ["Ga", 0.3303, 0.6676, 0.5926], ["Ga", 0.3391, 0.1824, 0.596], ["Ga", 0.4908, 0.4889, 0.5912], ["Ga", 0.6644, 0.8293, 0.5936], ["Ga", 0.5042, 0.0012, 0.5954], ["Ga", 0.6676, 0.3343, 0.5929], ["Ga", 0.8352, 0.6632, 0.596], ["Ga", 0.8338, 0.1714, 0.5933], ["N", 0.1652, 0.672, 0.5797], ["N", 0.3393, 0.011, 0.5834], ["N", 0.1652, 0.1692, 0.582], ["N", 0.3323, 0.4993, 0.5796], ["N", 0.5012, 0.8352, 0.5802], ["N", 0.503, 0.3337, 0.5783], ["N", 0.6649, 0.66, 0.5824], ["N", 0.832, 0.9992, 0.5812], ["N", 0.6645, 0.1663, 0.5803], ["N", 0.8367, 0.5003, 0.5812], ["N", 0.9966, 0.8315, 0.5803], ["N", 0.998, 0.3375, 0.5802], ["Ga", 0.1657, 0.6668, 0.5391], ["Ga", 0.3348, 0.0019, 0.5405], ["Ga", 0.1682, 0.1687, 0.5391], ["Ga", 0.333, 0.5001, 0.5386], ["Ga", 0.4996, 0.8338, 0.5391], ["Ga", 0.5005, 0.3329, 0.538], ["Ga", 0.6672, 0.6656, 0.5396], ["Ga", 0.8321, 0.0001, 0.5387], ["Ga", 0.6657, 0.1663, 0.5392], ["Ga", 0.8346, 0.5, 0.5396], ["Ga", 0.9996, 0.8314, 0.5388], ["Ga", 0.9998, 0.3348, 0.5393], ["N", 0.0, 0.5, 0.5258], ["N", 0.1667, 0.8333, 0.5258], ["N", 0.0, 0.0, 0.5258], ["N", 0.1667, 0.3333, 0.5258], ["N", 0.3333, 0.6667, 0.5258], ["N", 0.3333, 0.1667, 0.5258], ["N", 0.5, 0.5, 0.5258], ["N", 0.6667, 0.8333, 0.5258], ["N", 0.5, 0.0, 0.5258], ["N", 0.6667, 0.3333, 0.5258], ["N", 0.8333, 0.6667, 0.5258], ["N", 0.8333, 0.1667, 0.5258], ["Ga", 0.0, 0.5, 0.4843], ["Ga", 0.1667, 0.8333, 0.4843], ["Ga", 0.0, 0.0, 0.4843], ["Ga", 0.1667, 0.3333, 0.4843], ["Ga", 0.3333, 0.6667, 0.4843], ["Ga", 0.3333, 0.1667, 0.4843], ["Ga", 0.5, 0.5, 0.4843], ["Ga", 0.6667, 0.8333, 0.4843], ["Ga", 0.5, 0.0, 0.4843], ["Ga", 0.6667, 0.3333, 0.4843], ["Ga", 0.8333, 0.6667, 0.4843], ["Ga", 0.8333, 0.1667, 0.4843], ["N", 0.1667, 0.6667, 0.4707], ["N", 0.3333, 1.0, 0.4707], ["N", 0.1667, 0.1667, 0.4707], ["N", 0.3333, 0.5, 0.4707], ["N", 0.5, 0.8333, 0.4707], ["N", 0.5, 0.3333, 0.4707], ["N", 0.6667, 0.6667, 0.4707], ["N", 0.8333, 1.0, 0.4707], ["N", 0.6667, 0.1667, 0.4707], ["N", 0.8333, 0.5, 0.4707], ["N", 0.0, 0.8333, 0.4707], ["N", 1.0, 0.3333, 0.4707], ["Ga", 0.1667, 0.6667, 0.4293], ["Ga", 0.3333, 1.0, 0.4293], ["Ga", 0.1667, 0.1667, 0.4293], ["Ga", 0.3333, 0.5, 0.4293], ["Ga", 0.5, 0.8333, 0.4293], ["Ga", 0.5, 0.3333, 0.4293], ["Ga", 0.6667, 0.6667, 0.4293], ["Ga", 0.8333, 1.0, 0.4293], ["Ga", 0.6667, 0.1667, 0.4293], ["Ga", 0.8333, 0.5, 0.4293], ["Ga", 0.0, 0.8333, 0.4293], ["Ga", 1.0, 0.3333, 0.4293], ["N", 0.0, 0.5, 0.4157], ["N", 0.1667, 0.8333, 0.4157], ["N", 0.0, 0.0, 0.4157], ["N", 0.1667, 0.3333, 0.4157], ["N", 0.3333, 0.6667, 0.4157], ["N", 0.3333, 0.1667, 0.4157], ["N", 0.5, 0.5, 0.4157], ["N", 0.6667, 0.8333, 0.4157], ["N", 0.5, 0.0, 0.4157], ["N", 0.6667, 0.3333, 0.4157], ["N", 0.8333, 0.6667, 0.4157], ["N", 0.8333, 0.1667, 0.4157], ["Ga", 0.0, 0.5, 0.3743], ["Ga", 0.1667, 0.8333, 0.3743], ["Ga", 0.0, 0.0, 0.3743], ["Ga", 0.1667, 0.3333, 0.3743], ["Ga", 0.3333, 0.6667, 0.3743], ["Ga", 0.3333, 0.1667, 0.3743], ["Ga", 0.5, 0.5, 0.3743], ["Ga", 0.6667, 0.8333, 0.3743], ["Ga", 0.5, 0.0, 0.3743], ["Ga", 0.6667, 0.3333, 0.3743], ["Ga", 0.8333, 0.6667, 0.3743], ["Ga", 0.8333, 0.1667, 0.3743], ["N", 0.1667, 0.6667, 0.3607], ["N", 0.3333, 1.0, 0.3607], ["N", 0.1667, 0.1667, 0.3607], ["N", 0.3333, 0.5, 0.3607], ["N", 0.5, 0.8333, 0.3607], ["N", 0.5, 0.3333, 0.3607], ["N", 0.6667, 0.6667, 0.3607], ["N", 0.8333, 1.0, 0.3607], ["N", 0.6667, 0.1667, 0.3607], ["N", 0.8333, 0.5, 0.3607], ["N", 0.0, 0.8333, 0.3607], ["N", 1.0, 0.3333, 0.3607], ["H", 0.3333, 1.0, 0.3391], ["H", 0.1667, 0.1667, 0.3391], ["H", 0.3333, 0.5, 0.3391], ["H", 0.5, 0.8333, 0.3391], ["H", 0.6667, 0.6667, 0.3391], ["H", 0.6667, 0.1667, 0.3391], ["H", 0.8333, 0.5, 0.3391], ["H", 0.0, 0.8333, 0.3391], ["H", 1.0, 0.3333, 0.3391], ["Ga", 0.997, 0.5046, 0.9993], ["Ga", 0.1684, 0.8391, 0.9982], ["Ga", 0.0101, 0.0128, 0.9999], ["Ga", 0.1714, 0.3408, 1.0], ["Ga", 0.3273, 0.6629, 0.9998], ["Ga", 0.3371, 0.1729, 0.003], ["Ga", 0.5095, 0.5077, 0.0037], ["Ga", 0.668, 0.8403, 0.0016], ["Ga", 0.5062, 0.0024, 0.9984], ["Ga", 0.6692, 0.3341, 0.0009], ["Ga", 0.8406, 0.6803, 0.9997], ["Ga", 0.8399, 0.1713, 0.9987], ["N", 0.167, 0.6724, 0.0138], ["N", 0.3391, 0.0049, 0.0119], ["N", 0.1737, 0.1773, 0.015], ["N", 0.3392, 0.5043, 0.0137], ["N", 0.4955, 0.8326, 0.013], ["N", 0.5048, 0.3358, 0.015], ["N", 0.6741, 0.6772, 0.0145], ["N", 0.8394, 0.0047, 0.0137], ["N", 0.6707, 0.1697, 0.0132], ["N", 0.8285, 0.5058, 0.013], ["N", 0.0062, 0.8425, 0.0141], ["N", 0.0042, 0.3401, 0.0128], ["Ga", 0.1665, 0.6677, 0.0547], ["Ga", 0.3338, 0.9993, 0.0544], ["Ga", 0.1668, 0.1678, 0.0557], ["Ga", 0.3333, 0.5005, 0.0552], ["Ga", 0.4987, 0.8329, 0.0547], ["Ga", 0.501, 0.3332, 0.056], ["Ga", 0.669, 0.6689, 0.0556], ["Ga", 0.8349, 0.001, 0.0548], ["Ga", 0.6674, 0.1668, 0.0547], ["Ga", 0.8329, 0.5011, 0.0548], ["Ga", 0.0012, 0.8346, 0.0549], ["Ga", 0.0003, 0.3342, 0.0544], ["N", 0.0, 0.5, 0.0686], ["N", 0.1667, 0.8333, 0.0686], ["N", 0.0, 0.0, 0.0686], ["N", 0.1667, 0.3333, 0.0686], ["N", 0.3333, 0.6667, 0.0686], ["N", 0.3333, 0.1667, 0.0686], ["N", 0.5, 0.5, 0.0686], ["N", 0.6667, 0.8333, 0.0686], ["N", 0.5, 0.0, 0.0686], ["N", 0.6667, 0.3333, 0.0686], ["N", 0.8333, 0.6667, 0.0686], ["N", 0.8333, 0.1667, 0.0686], ["Ga", 0.0, 0.5, 0.11], ["Ga", 0.1667, 0.8333, 0.11], ["Ga", 0.0, 0.0, 0.11], ["Ga", 0.1667, 0.3333, 0.11], ["Ga", 0.3333, 0.6667, 0.11], ["Ga", 0.3333, 0.1667, 0.11], ["Ga", 0.5, 0.5, 0.11], ["Ga", 0.6667, 0.8333, 0.11], ["Ga", 0.5, 0.0, 0.11], ["Ga", 0.6667, 0.3333, 0.11], ["Ga", 0.8333, 0.6667, 0.11], ["Ga", 0.8333, 0.1667, 0.11], ["N", 0.1667, 0.6667, 0.1236], ["N", 0.3333, 1.0, 0.1236], ["N", 0.1667, 0.1667, 0.1236], ["N", 0.3333, 0.5, 0.1236], ["N", 0.5, 0.8333, 0.1236], ["N", 0.5, 0.3333, 0.1236], ["N", 0.6667, 0.6667, 0.1236], ["N", 0.8333, 1.0, 0.1236], ["N", 0.6667, 0.1667, 0.1236], ["N", 0.8333, 0.5, 0.1236], ["N", 0.0, 0.8333, 0.1236], ["N", 1.0, 0.3333, 0.1236], ["Ga", 0.1667, 0.6667, 0.165], ["Ga", 0.3333, 1.0, 0.165], ["Ga", 0.1667, 0.1667, 0.165], ["Ga", 0.3333, 0.5, 0.165], ["Ga", 0.5, 0.8333, 0.165], ["Ga", 0.5, 0.3333, 0.165], ["Ga", 0.6667, 0.6667, 0.165], ["Ga", 0.8333, 1.0, 0.165], ["Ga", 0.6667, 0.1667, 0.165], ["Ga", 0.8333, 0.5, 0.165], ["Ga", 0.0, 0.8333, 0.165], ["Ga", 1.0, 0.3333, 0.165], ["N", 0.0, 0.5, 0.1786], ["N", 0.1667, 0.8333, 0.1786], ["N", 0.0, 0.0, 0.1786], ["N", 0.1667, 0.3333, 0.1786], ["N", 0.3333, 0.6667, 0.1786], ["N", 0.3333, 0.1667, 0.1786], ["N", 0.5, 0.5, 0.1786], ["N", 0.6667, 0.8333, 0.1786], ["N", 0.5, 0.0, 0.1786], ["N", 0.6667, 0.3333, 0.1786], ["N", 0.8333, 0.6667, 0.1786], ["N", 0.8333, 0.1667, 0.1786], ["Ga", 0.0, 0.5, 0.2201], ["Ga", 0.1667, 0.8333, 0.2201], ["Ga", 0.0, 0.0, 0.2201], ["Ga", 0.1667, 0.3333, 0.2201], ["Ga", 0.3333, 0.6667, 0.2201], ["Ga", 0.3333, 0.1667, 0.2201], ["Ga", 0.5, 0.5, 0.2201], ["Ga", 0.6667, 0.8333, 0.2201], ["Ga", 0.5, 0.0, 0.2201], ["Ga", 0.6667, 0.3333, 0.2201], ["Ga", 0.8333, 0.6667, 0.2201], ["Ga", 0.8333, 0.1667, 0.2201], ["N", 0.1667, 0.6667, 0.2336], ["N", 0.3333, 1.0, 0.2336], ["N", 0.1667, 0.1667, 0.2336], ["N", 0.3333, 0.5, 0.2336], ["N", 0.5, 0.8333, 0.2336], ["N", 0.5, 0.3333, 0.2336], ["N", 0.6667, 0.6667, 0.2336], ["N", 0.8333, 1.0, 0.2336], ["N", 0.6667, 0.1667, 0.2336], ["N", 0.8333, 0.5, 0.2336], ["N", 0.0, 0.8333, 0.2336], ["N", 1.0, 0.3333, 0.2336], ["H", 0.3333, 1.0, 0.2552], ["H", 0.1667, 0.1667, 0.2552], ["H", 0.3333, 0.5, 0.2552], ["H", 0.5, 0.8333, 0.2552], ["H", 0.6667, 0.6667, 0.2552], ["H", 0.6667, 0.1667, 0.2552], ["H", 0.8333, 0.5, 0.2552], ["H", 0.0, 0.8333, 0.2552], ["H", 1.0, 0.3333, 0.2552], ["O", 0.9957, 0.8806, 0.9144], ["Si", 0.6118, 0.3003, 0.6628], ["O", 0.2242, 0.0107, 0.8789], ["O", 0.6776, 0.6815, 0.6773], ["O", 0.9236, 0.1079, 0.7407], ["N", 0.1472, 0.8305, 0.958], ["Si", 0.3107, 0.2233, 0.765], ["Al", 0.7137, 0.0106, 0.9426], ["Si", 0.5228, 0.7257, 0.7477], ["O", 0.0464, 0.5564, 0.6367], ["Al", 0.7473, 0.8637, 0.6643], ["Al", 0.8972, 0.7254, 0.8535], ["Si", 0.4918, 0.5009, 0.791], ["O", 0.8838, 0.4601, 0.7306], ["O", 0.8936, 0.749, 0.8152], ["Si", 0.1014, 0.3908, 0.8394], ["Si", 0.507, 0.5357, 0.9066], ["Si", 0.606, 0.1227, 0.8837], ["O", 0.6764, 0.102, 0.9135], ["Si", 0.7415, 0.3908, 0.7145], ["Si", 0.2234, 0.8857, 0.861], ["Si", 0.6938, 0.0895, 0.6534], ["Al", 0.3032, 0.6825, 0.6962], ["O", 0.6682, 0.1956, 0.6721], ["N", 0.1822, 0.5044, 0.6819], ["O", 0.8166, 0.1709, 0.631], ["Al", 0.1227, 0.6612, 0.9479], ["O", 0.1411, 0.3825, 0.6304], ["N", 0.7965, 0.5328, 0.8482], ["O", 0.3972, 0.2648, 0.8632], ["O", 0.6535, 0.8418, 0.9624], ["O", 0.6562, 0.6608, 0.9138], ["O", 0.1675, 0.3292, 0.7222], ["N", 0.4402, 0.7705, 0.8244], ["Si", 0.4291, 0.8825, 0.8452], ["O", 0.378, 0.9433, 0.7733], ["O", 0.3457, 0.1503, 0.7914], ["Al", 0.7947, 0.5621, 0.8092], ["O", 0.1765, 0.7891, 0.7349], ["Si", 0.2035, 0.1971, 0.9477], ["O", 0.89, 0.4631, 0.8994], ["O", 0.1351, 0.8954, 0.7895], ["O", 0.7974, 0.9327, 0.9202], ["O", 0.9166, 0.9048, 0.7709], ["Si", 0.3735, 0.391, 0.8531], ["Al", 0.0578, 0.7156, 0.6525], ["O", 0.3212, 0.168, 0.7347], ["Si", 0.9067, 0.9374, 0.8954], ["Al", 0.7331, 0.7725, 0.941], ["O", 0.9529, 0.7233, 0.6832], ["O", 0.8798, 0.8772, 0.7166], ["O", 0.5395, 0.0085, 0.9595], ["Al", 0.4833, 0.7977, 0.6466], ["O", 0.4134, 0.4394, 0.8208], ["O", 0.1964, 0.332, 0.9605], ["Si", 0.519, 0.3665, 0.9503], ["O", 0.7163, 0.2634, 0.8663], ["O", 0.1579, 0.2083, 0.7701], ["O", 0.5405, 0.9812, 0.6354], ["O", 0.5659, 0.5092, 0.9667], ["N", 0.1952, 0.3277, 0.8587], ["Si", 0.1262, 0.2483, 0.8927], ["Si", 0.2311, 0.513, 0.9315], ["O", 0.3624, 0.2301, 0.9612], ["O", 0.6076, 0.2657, 0.7275], ["O", 0.3857, 0.5429, 0.9242], ["N", 0.4019, 0.4528, 0.6803], ["O", 0.863, 0.6532, 0.6341], ["Si", 0.0454, 0.4767, 0.8976], ["O", 0.8675, 0.766, 0.9613], ["N", 0.3303, 0.9549, 0.8309], ["O", 0.5745, 0.0046, 0.8602], ["Al", 0.7865, 0.6129, 0.6677], ["Si", 0.0663, 0.2488, 0.7492], ["O", 0.6532, 0.5603, 0.7928], ["O", 0.4414, 0.6202, 0.7797], ["O", 0.6161, 0.2963, 0.958], ["Si", 0.2917, 0.7964, 0.7571], ["O", 0.143, 0.9613, 0.6976], ["Si", 0.3005, 0.9891, 0.7979], ["N", 0.4761, 0.7401, 0.6826], ["Al", 0.0119, 0.1259, 0.8427], ["Al", 0.4403, 0.1657, 0.7116], ["O", 0.6413, 0.3453, 0.6304], ["Si", 0.9781, 0.8839, 0.691], ["Si", 0.3436, 0.1603, 0.8908], ["O", 0.8784, 0.4942, 0.7905], ["O", 0.972, 0.5277, 0.9628], ["Si", 0.8239, 0.4274, 0.8676], ["N", 0.3235, 0.6664, 0.6315], ["O", 0.3643, 0.3107, 0.6262], ["O", 0.4263, 0.3871, 0.7665], ["O", 0.6445, 0.8095, 0.6324], ["N", 0.0999, 0.3658, 0.9111], ["N", 0.2381, 0.2098, 0.9118], ["N", 0.987, 0.0988, 0.8807], ["Si", 0.0336, 0.881, 0.9478], ["O", 0.9249, 0.9228, 0.6625], ["O", 0.3796, 0.7407, 0.7364], ["Si", 0.1803, 0.5268, 0.6459], ["O", 0.0317, 0.0154, 0.8215], ["O", 0.8412, 0.8277, 0.87], ["O", 0.4689, 0.5225, 0.8735], ["O", 0.5164, 0.6077, 0.726], ["O", 0.229, 0.673, 0.7805], ["O", 0.8345, 0.1519, 0.9613], ["Si", 0.223, 0.378, 0.6905], ["Si", 0.5159, 0.6169, 0.6912], ["N", 0.7218, 0.4454, 0.6832], ["N", 0.4447, 0.2268, 0.674], ["Si", 0.3536, 0.3005, 0.6616], ["O", 0.1893, 0.2365, 0.6719], ["O", 0.3224, 0.8262, 0.873], ["O", 0.3922, 0.9899, 0.7083], ["O", 0.0251, 0.4523, 0.8614], ["O", 0.1539, 0.8599, 0.632], ["N", 0.1696, 0.6141, 0.9147], ["O", 0.0665, 0.7653, 0.8583], ["O", 0.208, 0.7639, 0.682], ["O", 0.0303, 0.358, 0.7637], ["O", 0.5136, 0.396, 0.9173], ["Si", 0.2299, 0.8844, 0.7056], ["Al", 0.9426, 0.4455, 0.764], ["O", 0.7224, 0.9971, 0.675], ["Si", 0.9939, 0.8958, 0.7985], ["N", 0.48, 0.1413, 0.9026], ["Si", 0.8373, 0.9374, 0.7454], ["Si", 0.329, 0.6505, 0.8039], ["O", 0.2504, 0.6019, 0.9627], ["O", 0.9776, 0.2476, 0.8267], ["Al", 0.564, 0.1401, 0.9363], ["N", 0.6688, 0.8662, 0.7511], ["N", 0.0775, 0.0424, 0.9613], ["O", 0.2062, 0.5044, 0.8174]]}, "structure_after_r2scan": {"lattice_angstrom": [[9.567, 5.524, 0.0], [-9.567, 5.524, 0.0], [0.0, 0.0, 47.209]], "sites_fractional": [["Ga", 0.0023, 0.5023, 0.596], ["Ga", 0.1673, 0.8349, 0.5958], ["Ga", 0.998, 0.9954, 0.5893], ["Ga", 0.1633, 0.3345, 0.5947], ["Ga", 0.3278, 0.6627, 0.5931], ["Ga", 0.3386, 0.1788, 0.596], ["Ga", 0.4889, 0.4845, 0.5923], ["Ga", 0.6619, 0.8244, 0.5941], ["Ga", 0.5029, 0.9963, 0.5959], ["Ga", 0.6657, 0.3298, 0.5932], ["Ga", 0.8325, 0.6585, 0.5961], ["Ga", 0.8324, 0.1672, 0.5939], ["N", 0.163, 0.6679, 0.5799], ["N", 0.3375, 0.0064, 0.5837], ["N", 0.164, 0.1654, 0.5818], ["N", 0.3314, 0.4956, 0.5797], ["N", 0.499, 0.8306, 0.5803], ["N", 0.5022, 0.331, 0.5784], ["N", 0.6629, 0.6561, 0.5823], ["N", 0.83, 0.9949, 0.5813], ["N", 0.6633, 0.1619, 0.5805], ["N", 0.8347, 0.4959, 0.5811], ["N", 0.9953, 0.8284, 0.5807], ["N", 0.996, 0.3337, 0.5803], ["Ga", 0.1654, 0.6664, 0.5394], ["Ga", 0.3346, 0.0014, 0.5407], ["Ga", 0.1678, 0.1682, 0.5393], ["Ga", 0.3332, 0.4999, 0.5389], ["Ga", 0.4995, 0.8334, 0.5394], ["Ga", 0.5006, 0.333, 0.5382], ["Ga", 0.6666, 0.6649, 0.5399], ["Ga", 0.8319, 0.9997, 0.5391], ["Ga", 0.6655, 0.1659, 0.5395], ["Ga", 0.8344, 0.4995, 0.5399], ["Ga", 0.9995, 0.8311, 0.5392], ["Ga", 0.9993, 0.3345, 0.5395], ["N", 0.0, 0.5, 0.5258], ["N", 0.1667, 0.8333, 0.5258], ["N", 0.0, 0.0, 0.5258], ["N", 0.1667, 0.3333, 0.5258], ["N", 0.3333, 0.6667, 0.5258], ["N", 0.3333, 0.1667, 0.5258], ["N", 0.5, 0.5, 0.5258], ["N", 0.6667, 0.8333, 0.5258], ["N", 0.5, 0.0, 0.5258], ["N", 0.6667, 0.3333, 0.5258], ["N", 0.8333, 0.6667, 0.5258], ["N", 0.8333, 0.1667, 0.5258], ["Ga", 0.0, 0.5, 0.4843], ["Ga", 0.1667, 0.8333, 0.4843], ["Ga", 0.0, 0.0, 0.4843], ["Ga", 0.1667, 0.3333, 0.4843], ["Ga", 0.3333, 0.6667, 0.4843], ["Ga", 0.3333, 0.1667, 0.4843], ["Ga", 0.5, 0.5, 0.4843], ["Ga", 0.6667, 0.8333, 0.4843], ["Ga", 0.5, 0.0, 0.4843], ["Ga", 0.6667, 0.3333, 0.4843], ["Ga", 0.8333, 0.6667, 0.4843], ["Ga", 0.8333, 0.1667, 0.4843], ["N", 0.1667, 0.6667, 0.4707], ["N", 0.3333, 1.0, 0.4707], ["N", 0.1667, 0.1667, 0.4707], ["N", 0.3333, 0.5, 0.4707], ["N", 0.5, 0.8333, 0.4707], ["N", 0.5, 0.3333, 0.4707], ["N", 0.6667, 0.6667, 0.4707], ["N", 0.8333, 1.0, 0.4707], ["N", 0.6667, 0.1667, 0.4707], ["N", 0.8333, 0.5, 0.4707], ["N", 0.0, 0.8333, 0.4707], ["N", 1.0, 0.3333, 0.4707], ["Ga", 0.1667, 0.6667, 0.4293], ["Ga", 0.3333, 1.0, 0.4293], ["Ga", 0.1667, 0.1667, 0.4293], ["Ga", 0.3333, 0.5, 0.4293], ["Ga", 0.5, 0.8333, 0.4293], ["Ga", 0.5, 0.3333, 0.4293], ["Ga", 0.6667, 0.6667, 0.4293], ["Ga", 0.8333, 1.0, 0.4293], ["Ga", 0.6667, 0.1667, 0.4293], ["Ga", 0.8333, 0.5, 0.4293], ["Ga", 0.0, 0.8333, 0.4293], ["Ga", 1.0, 0.3333, 0.4293], ["N", 0.0, 0.5, 0.4157], ["N", 0.1667, 0.8333, 0.4157], ["N", 0.0, 0.0, 0.4157], ["N", 0.1667, 0.3333, 0.4157], ["N", 0.3333, 0.6667, 0.4157], ["N", 0.3333, 0.1667, 0.4157], ["N", 0.5, 0.5, 0.4157], ["N", 0.6667, 0.8333, 0.4157], ["N", 0.5, 0.0, 0.4157], ["N", 0.6667, 0.3333, 0.4157], ["N", 0.8333, 0.6667, 0.4157], ["N", 0.8333, 0.1667, 0.4157], ["Ga", 0.0, 0.5, 0.3743], ["Ga", 0.1667, 0.8333, 0.3743], ["Ga", 0.0, 0.0, 0.3743], ["Ga", 0.1667, 0.3333, 0.3743], ["Ga", 0.3333, 0.6667, 0.3743], ["Ga", 0.3333, 0.1667, 0.3743], ["Ga", 0.5, 0.5, 0.3743], ["Ga", 0.6667, 0.8333, 0.3743], ["Ga", 0.5, 0.0, 0.3743], ["Ga", 0.6667, 0.3333, 0.3743], ["Ga", 0.8333, 0.6667, 0.3743], ["Ga", 0.8333, 0.1667, 0.3743], ["N", 0.1667, 0.6667, 0.3607], ["N", 0.3333, 1.0, 0.3607], ["N", 0.1667, 0.1667, 0.3607], ["N", 0.3333, 0.5, 0.3607], ["N", 0.5, 0.8333, 0.3607], ["N", 0.5, 0.3333, 0.3607], ["N", 0.6667, 0.6667, 0.3607], ["N", 0.8333, 1.0, 0.3607], ["N", 0.6667, 0.1667, 0.3607], ["N", 0.8333, 0.5, 0.3607], ["N", 0.0, 0.8333, 0.3607], ["N", 1.0, 0.3333, 0.3607], ["H", 0.3333, 1.0, 0.3391], ["H", 0.1667, 0.1667, 0.3391], ["H", 0.3333, 0.5, 0.3391], ["H", 0.5, 0.8333, 0.3391], ["H", 0.6667, 0.6667, 0.3391], ["H", 0.6667, 0.1667, 0.3391], ["H", 0.8333, 0.5, 0.3391], ["H", 0.0, 0.8333, 0.3391], ["H", 1.0, 0.3333, 0.3391], ["Ga", 0.9951, 0.5011, 0.9992], ["Ga", 0.1659, 0.835, 0.998], ["Ga", 0.0081, 0.0087, 0.9999], ["Ga", 0.1695, 0.337, 0.9996], ["Ga", 0.3251, 0.6594, 0.9991], ["Ga", 0.3353, 0.1704, 0.0029], ["Ga", 0.5078, 0.5047, 0.0034], ["Ga", 0.6659, 0.837, 0.0013], ["Ga", 0.5044, 0.9999, 0.9984], ["Ga", 0.6676, 0.3316, 0.0006], ["Ga", 0.8385, 0.6775, 0.9997], ["Ga", 0.8377, 0.1673, 0.9985], ["N", 0.1657, 0.669, 0.0136], ["N", 0.3368, 0.0022, 0.0118], ["N", 0.1718, 0.1742, 0.015], ["N", 0.3374, 0.5014, 0.0134], ["N", 0.4936, 0.8296, 0.0128], ["N", 0.5034, 0.3332, 0.015], ["N", 0.672, 0.6742, 0.0145], ["N", 0.8373, 0.0011, 0.0137], ["N", 0.6696, 0.1677, 0.0132], ["N", 0.8273, 0.5034, 0.013], ["N", 0.0044, 0.8394, 0.0142], ["N", 0.0027, 0.3367, 0.0126], ["Ga", 0.1665, 0.6674, 0.0544], ["Ga", 0.3335, 0.9991, 0.0542], ["Ga", 0.1666, 0.1676, 0.0556], ["Ga", 0.333, 0.5003, 0.055], ["Ga", 0.4983, 0.8325, 0.0545], ["Ga", 0.501, 0.3331, 0.0559], ["Ga", 0.6688, 0.6687, 0.0554], ["Ga", 0.8346, 0.0006, 0.0547], ["Ga", 0.6674, 0.1667, 0.0546], ["Ga", 0.8326, 0.5008, 0.0546], ["Ga", 0.001, 0.8343, 0.0548], ["Ga", 0.0001, 0.3337, 0.0542], ["N", 0.0, 0.5, 0.0686], ["N", 0.1667, 0.8333, 0.0686], ["N", 0.0, 0.0, 0.0686], ["N", 0.1667, 0.3333, 0.0686], ["N", 0.3333, 0.6667, 0.0686], ["N", 0.3333, 0.1667, 0.0686], ["N", 0.5, 0.5, 0.0686], ["N", 0.6667, 0.8333, 0.0686], ["N", 0.5, 0.0, 0.0686], ["N", 0.6667, 0.3333, 0.0686], ["N", 0.8333, 0.6667, 0.0686], ["N", 0.8333, 0.1667, 0.0686], ["Ga", 0.0, 0.5, 0.11], ["Ga", 0.1667, 0.8333, 0.11], ["Ga", 0.0, 0.0, 0.11], ["Ga", 0.1667, 0.3333, 0.11], ["Ga", 0.3333, 0.6667, 0.11], ["Ga", 0.3333, 0.1667, 0.11], ["Ga", 0.5, 0.5, 0.11], ["Ga", 0.6667, 0.8333, 0.11], ["Ga", 0.5, 0.0, 0.11], ["Ga", 0.6667, 0.3333, 0.11], ["Ga", 0.8333, 0.6667, 0.11], ["Ga", 0.8333, 0.1667, 0.11], ["N", 0.1667, 0.6667, 0.1236], ["N", 0.3333, 1.0, 0.1236], ["N", 0.1667, 0.1667, 0.1236], ["N", 0.3333, 0.5, 0.1236], ["N", 0.5, 0.8333, 0.1236], ["N", 0.5, 0.3333, 0.1236], ["N", 0.6667, 0.6667, 0.1236], ["N", 0.8333, 1.0, 0.1236], ["N", 0.6667, 0.1667, 0.1236], ["N", 0.8333, 0.5, 0.1236], ["N", 0.0, 0.8333, 0.1236], ["N", 1.0, 0.3333, 0.1236], ["Ga", 0.1667, 0.6667, 0.165], ["Ga", 0.3333, 1.0, 0.165], ["Ga", 0.1667, 0.1667, 0.165], ["Ga", 0.3333, 0.5, 0.165], ["Ga", 0.5, 0.8333, 0.165], ["Ga", 0.5, 0.3333, 0.165], ["Ga", 0.6667, 0.6667, 0.165], ["Ga", 0.8333, 1.0, 0.165], ["Ga", 0.6667, 0.1667, 0.165], ["Ga", 0.8333, 0.5, 0.165], ["Ga", 0.0, 0.8333, 0.165], ["Ga", 1.0, 0.3333, 0.165], ["N", 0.0, 0.5, 0.1786], ["N", 0.1667, 0.8333, 0.1786], ["N", 0.0, 0.0, 0.1786], ["N", 0.1667, 0.3333, 0.1786], ["N", 0.3333, 0.6667, 0.1786], ["N", 0.3333, 0.1667, 0.1786], ["N", 0.5, 0.5, 0.1786], ["N", 0.6667, 0.8333, 0.1786], ["N", 0.5, 0.0, 0.1786], ["N", 0.6667, 0.3333, 0.1786], ["N", 0.8333, 0.6667, 0.1786], ["N", 0.8333, 0.1667, 0.1786], ["Ga", 0.0, 0.5, 0.2201], ["Ga", 0.1667, 0.8333, 0.2201], ["Ga", 0.0, 0.0, 0.2201], ["Ga", 0.1667, 0.3333, 0.2201], ["Ga", 0.3333, 0.6667, 0.2201], ["Ga", 0.3333, 0.1667, 0.2201], ["Ga", 0.5, 0.5, 0.2201], ["Ga", 0.6667, 0.8333, 0.2201], ["Ga", 0.5, 0.0, 0.2201], ["Ga", 0.6667, 0.3333, 0.2201], ["Ga", 0.8333, 0.6667, 0.2201], ["Ga", 0.8333, 0.1667, 0.2201], ["N", 0.1667, 0.6667, 0.2336], ["N", 0.3333, 1.0, 0.2336], ["N", 0.1667, 0.1667, 0.2336], ["N", 0.3333, 0.5, 0.2336], ["N", 0.5, 0.8333, 0.2336], ["N", 0.5, 0.3333, 0.2336], ["N", 0.6667, 0.6667, 0.2336], ["N", 0.8333, 1.0, 0.2336], ["N", 0.6667, 0.1667, 0.2336], ["N", 0.8333, 0.5, 0.2336], ["N", 0.0, 0.8333, 0.2336], ["N", 1.0, 0.3333, 0.2336], ["H", 0.3333, 1.0, 0.2552], ["H", 0.1667, 0.1667, 0.2552], ["H", 0.3333, 0.5, 0.2552], ["H", 0.5, 0.8333, 0.2552], ["H", 0.6667, 0.6667, 0.2552], ["H", 0.6667, 0.1667, 0.2552], ["H", 0.8333, 0.5, 0.2552], ["H", 0.0, 0.8333, 0.2552], ["H", 1.0, 0.3333, 0.2552], ["O", 0.9887, 0.8703, 0.9145], ["Si", 0.6037, 0.2828, 0.663], ["O", 0.2191, 0.9964, 0.8796], ["O", 0.6682, 0.6619, 0.6769], ["O", 0.9137, 0.0849, 0.7403], ["N", 0.1403, 0.8202, 0.958], ["Si", 0.3002, 0.2049, 0.765], ["Al", 0.7105, 0.0021, 0.942], ["Si", 0.5124, 0.7067, 0.7481], ["O", 0.0425, 0.5452, 0.637], ["Al", 0.7378, 0.8449, 0.665], ["Al", 0.888, 0.7091, 0.8534], ["Si", 0.4815, 0.4826, 0.7908], ["O", 0.8714, 0.4422, 0.7316], ["O", 0.8842, 0.7284, 0.8151], ["Si", 0.0921, 0.3751, 0.8393], ["Si", 0.5011, 0.5258, 0.906], ["Si", 0.5985, 0.1092, 0.8836], ["O", 0.6721, 0.0922, 0.9134], ["Si", 0.731, 0.3749, 0.7148], ["Si", 0.2149, 0.8707, 0.8612], ["Si", 0.6896, 0.076, 0.6537], ["Al", 0.2974, 0.6666, 0.697], ["O", 0.6606, 0.179, 0.6725], ["N", 0.1769, 0.4896, 0.682], ["O", 0.8132, 0.1594, 0.6316], ["Al", 0.1172, 0.6519, 0.9473], ["O", 0.1364, 0.3709, 0.6303], ["N", 0.7864, 0.5164, 0.8488], ["O", 0.3895, 0.2509, 0.863], ["O", 0.6489, 0.8341, 0.9623], ["O", 0.6502, 0.6503, 0.9137], ["O", 0.155, 0.3065, 0.7217], ["N", 0.4332, 0.7539, 0.825], ["Si", 0.4193, 0.8653, 0.8455], ["O", 0.369, 0.926, 0.7734], ["O", 0.3356, 0.1326, 0.7914], ["Al", 0.7832, 0.5411, 0.8097], ["O", 0.1673, 0.7721, 0.7353], ["Si", 0.1996, 0.1895, 0.9474], ["O", 0.8794, 0.4461, 0.8997], ["O", 0.1254, 0.8776, 0.7896], ["O", 0.7911, 0.9217, 0.9198], ["O", 0.9049, 0.879, 0.7701], ["Si", 0.3652, 0.3771, 0.8531], ["Al", 0.0569, 0.7031, 0.6536], ["O", 0.3104, 0.1486, 0.7347], ["Si", 0.8994, 0.9244, 0.8949], ["Al", 0.7266, 0.7625, 0.9408], ["O", 0.9448, 0.7049, 0.683], ["O", 0.865, 0.8536, 0.7161], ["O", 0.5377, 0.0049, 0.9599], ["Al", 0.4783, 0.7856, 0.6473], ["O", 0.4025, 0.4225, 0.8206], ["O", 0.1923, 0.3241, 0.9605], ["Si", 0.5155, 0.3604, 0.9502], ["O", 0.7115, 0.2471, 0.8659], ["O", 0.147, 0.1889, 0.77], ["O", 0.5369, 0.9694, 0.6354], ["O", 0.5626, 0.5034, 0.9665], ["N", 0.1887, 0.3167, 0.8589], ["Si", 0.1187, 0.2353, 0.8924], ["Si", 0.2247, 0.5027, 0.931], ["O", 0.3593, 0.225, 0.9614], ["O", 0.5971, 0.2484, 0.7274], ["O", 0.38, 0.5339, 0.9236], ["N", 0.394, 0.4352, 0.6811], ["O", 0.8544, 0.6384, 0.6338], ["Si", 0.0352, 0.4611, 0.8978], ["O", 0.8623, 0.7601, 0.9615], ["N", 0.3203, 0.9372, 0.831], ["O", 0.5634, 0.9876, 0.8609], ["Al", 0.7787, 0.5952, 0.6672], ["Si", 0.0546, 0.2269, 0.7489], ["O", 0.6425, 0.5397, 0.793], ["O", 0.4326, 0.6034, 0.7798], ["O", 0.613, 0.2909, 0.9581], ["Si", 0.2828, 0.7789, 0.7575], ["O", 0.1319, 0.9421, 0.698], ["Si", 0.2906, 0.9714, 0.7979], ["N", 0.4707, 0.7246, 0.683], ["Al", 0.9959, 0.1057, 0.8419], ["Al", 0.4299, 0.1481, 0.7116], ["O", 0.6348, 0.3293, 0.6306], ["Si", 0.9675, 0.8644, 0.6911], ["Si", 0.3375, 0.1477, 0.8907], ["O", 0.8649, 0.4687, 0.7917], ["O", 0.9676, 0.5183, 0.9626], ["Si", 0.8184, 0.4114, 0.8673], ["N", 0.3189, 0.655, 0.6318], ["O", 0.3658, 0.3064, 0.6264], ["O", 0.4144, 0.3692, 0.7663], ["O", 0.6375, 0.7957, 0.6326], ["N", 0.0934, 0.3532, 0.9114], ["N", 0.2329, 0.1995, 0.9117], ["N", 0.9798, 0.0856, 0.8803], ["Si", 0.0287, 0.8734, 0.9477], ["O", 0.9156, 0.9045, 0.6626], ["O", 0.3693, 0.7222, 0.7364], ["Si", 0.176, 0.5141, 0.6462], ["O", 0.0164, 0.9958, 0.8208], ["O", 0.8329, 0.8125, 0.8699], ["O", 0.4639, 0.5101, 0.8729], ["O", 0.506, 0.5893, 0.7262], ["O", 0.2212, 0.6566, 0.7809], ["O", 0.8317, 0.1417, 0.9613], ["Si", 0.2141, 0.3602, 0.6905], ["Si", 0.5083, 0.5994, 0.6916], ["N", 0.7138, 0.4282, 0.6833], ["N", 0.4355, 0.2077, 0.6736], ["Si", 0.3481, 0.2864, 0.6618], ["O", 0.1823, 0.2213, 0.671], ["O", 0.3123, 0.8094, 0.8733], ["O", 0.383, 0.9728, 0.7083], ["O", 0.0127, 0.4348, 0.8615], ["O", 0.15, 0.8474, 0.6328], ["N", 0.1603, 0.6008, 0.9143], ["O", 0.0572, 0.7516, 0.8592], ["O", 0.2003, 0.7469, 0.6826], ["O", 0.0159, 0.3346, 0.7632], ["O", 0.5073, 0.3865, 0.9171], ["Si", 0.2206, 0.8674, 0.7063], ["Al", 0.9264, 0.4197, 0.7649], ["O", 0.7155, 0.9809, 0.675], ["Si", 0.9821, 0.8748, 0.7982], ["N", 0.4759, 0.1324, 0.9029], ["Si", 0.8256, 0.9151, 0.7454], ["Si", 0.3208, 0.6352, 0.8045], ["O", 0.2471, 0.5958, 0.9622], ["O", 0.9683, 0.2327, 0.8266], ["Al", 0.5633, 0.1347, 0.9361], ["N", 0.6578, 0.8484, 0.7511], ["N", 0.0752, 0.0352, 0.9614], ["O", 0.1961, 0.4892, 0.8175]]}, "definitions": "The barrier for holes is the channel's valence edge less the insulator's, and that for electrons is the insulator's conduction edge less the channel's. By our own rule, the glass's valence edge passes over one filled level for every 20 anions, which in oxides usually puts it 0.2 to 0.7 eV under the highest, and with nitrogen can put it further. Its conduction edge passes over up to as many empty levels that are spread over fewer than ten atoms.", "run_times": ["r²SCAN and HSE06 on the channel's crystal (4 atoms): 11 s on 16 vCPUs (Intel Xeon).", "melt, quench and vibrations of the glass with PET-MAD, 6 runs (118 atoms): 1,729 to 2,228 s each on 4 vCPUs (AMD EPYC).", "r²SCAN relaxation of the glass in the DFT code, 6 runs (118 atoms): 76 to 259 s each on 16 vCPUs (AMD EPYC, Intel Xeon).", "levels of the glass in the DFT code, once with HSE06 and twice with dielectric-dependent PBE0, 6 runs (118 atoms): 146 to 494 s each on 16 vCPUs (AMD EPYC, Intel Xeon).", "melt and quench of the insulator on the channel with PET-MAD, 10 runs (302 atoms): 1,035 to 1,381 s each on 16 vCPUs (AMD EPYC, Intel Xeon).", "r²SCAN relaxation of the stack in the DFT code, 10 runs (392 atoms): 375 to 962 s each on 16 vCPUs (AMD EPYC, Intel Xeon)."]}